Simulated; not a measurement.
{"title": "F₂ breaking the Sn–Si back bond of (*Si)₂(*SiH)SnH, on Si(100)-(2×1), with one H on each dimer atom", "sort": "cleavage of a back bond", "process": "chemical etching, by neutral molecules or atoms in a vacuum, with no ions, light or solvent", "equation": "(*Si)₂(*SiH)SnH + F₂(g) → (*Si)(*SiH)SnHF + *SiF", "notation": "A star marks an atom that is bound to the rest of the solid, a dot a dangling bond, and (g) one molecule or atom in the gas.", "surface": "Si(100)-(2×1), with one H on each dimer atom. Sn took the place of the reacting Si atom.", "molecules": ["F₂, fluorine"], "series": [{"series": "A molecule breaks one of a surface atom's bonds (the proton's relay: none; the surface: Si(100)-(2×1), with one H on each dimer atom; the site: 1; the bond: to *Si (a back bond); the atom's end groups: H; the atom's bonds to the solid: 3; the reacting element: Sn)", "what_changes": "the etchant", "here": "F₂"}, {"series": "A molecule breaks one of a surface atom's bonds (the etchant: F₂; the proton's relay: none; the surface: Si(100)-(2×1), with one H on each dimer atom; the site: 1; the atom's end groups: H; the atom's bonds to the solid: 3; the reacting element: Sn; the kind of bond: one to the solid)", "what_changes": "the bond", "here": "to *Si (a back bond)"}, {"series": "A molecule breaks one of a surface atom's bonds (the etchant: F₂; the proton's relay: none; the surface: Si(100)-(2×1), with one H on each dimer atom; the site: 1; the bond: to *Si (a back bond); the atom's end groups: H; the atom's bonds to the solid: 3)", "what_changes": "the reacting element", "here": "Sn"}], "method": {"slab": "The slab was cut from the bulk crystal, with 7 atomic layers and an H-capped back. The lowest 2 layers and their H are held. For this record DFT relaxed all but the 32 held atoms of the slab's 80 (SnSi₅₅H₂₄), in a periodic cell of 10.87 by 10.87 Å at 90° (1.18 nm²) that is 25 Å high. The cell's sides and the held atoms' places were set beforehand, with our DFT code, another plane-wave PAW code.", "dft": "Plane-wave PAW DFT in VASP 6.6.1, with a cutoff of 500 eV, a 2×2 mesh of k-points shifted from Γ by 0.5 and 0.5 of a step, Gaussian smearing of 0.01 eV and a dipole correction. Each gas is one molecule in a box, at the same cutoff. The PAW datasets are VASP's F_GW_new, H_GW, Si and Sn_d, whose projectors are applied in real space on slabs. Structures were converged on r²SCAN+rVV10's own forces, to 0.03 eV/Å unless a doubt says otherwise, by our optimiser, in which a learned potential only chooses the next point. Each energy is then a single point from a fresh start, with its total moment held at a whole number. Where a closed shell on a slab had orbitals that polarise easily, or a narrow gap, a start with opposed moments was tried too, and a triplet if that won, if the gap was narrow or, in r²SCAN+rVV10, if one atom had filled and empty levels close together. A molecule with a small gap was tried at other total moments. Other methods began from r²SCAN+rVV10's moments, and on a slab kept an open shell's total. The lowest state is given, and that search can miss a lower one. The values in HSE06-D3(BJ), rev-vdW-DF2 and RPBE are such single points on r²SCAN+rVV10's structures, and not those methods' own minima or saddles. RPBE has no dispersion term, so can put a state that dispersion binds, as it does a large adsorbed molecule, far too high. Short launches in RPBE start each run, seed its spins, and print the charges of r²SCAN+rVV10's orbitals, which they then hold still. Their energies and forces, of which VASP can warn, aren't used. HSE06's exact exchange is on VASP's coarser grid (PRECFOCK = Fast), which by an estimate puts about 1% of such cases off by 0.02 to 0.05 eV, or over 10% of a small value.", "search": "Paths were searched with the potential PET-MAD (PET-MAD-S 1.6, learned from r²SCAN without spin), with D3(BJ) added. From 2 choices of reacting atoms it relaxed 80 poses with the bonds half made, tried to climb from 16 of them to saddles, and drove the bonds from 26 other starts, and found 0 paths. A path, or another reaction altogether, may exist. Beside those counts, a second search from 40 new starts, with another learned potential, offered DFT no further path. Paths that begin after some other reaction were refused. That was so for 20 of the first search's tries, so another reaction may come first. Products with no other broken bond were also sought from every side of the bond. In a further try DFT led the etchant to the bond along 1 open line, which PET-MAD had helped to choose. On a line, one of the etchant's atoms was held near points 0.2 Å apart while the rest relaxed roughly, and was then let go. Saddles were sought freely from the humps of any line that ended as asked. Of 1 start, none gave the step's new bonds with no other change, and 1 took the etchant to another atom or bond.", "zero_point_terms": "They are harmonic, from the vibrations of 12 atoms at and around the reacting bonds, with all the others held. DFT's are from central differences of 0.03 Å, which soften the turning of an X–H, so that a free H₂'s or HF's reads up to about 200i cm⁻¹. "}, "known_errors": ["Where 17 saddles from the same search were set against experiments, mostly for small molecules on silicon and metals, r²SCAN+rVV10's energy from the gas was off by 0.38 eV on average (70% of their mean size), and too low in 16. Against seven measured activation energies of eliminations from silanes, halodisilanes and germanes in the gas, r²SCAN+rVV10 with zero-point terms was off by 0.18 eV on average (8%), and missed our mark on the changes between like reactions (0.28 eV off, or about 100% of their mean size). On those molecules ωB97M-V (7%) and CCSD(T) (5%) met our marks. The highest step of one atom's removal didn't predict the measured activation energies of eight whole etches of Si and SiO₂, and missed our mark. Three of those, all by halogens or their atoms, had a stage for which no path to a stable product was found, and the other five were off by 0.8 eV on average (about 80%). These checks, and any counts of repeated searches, are from calculations in our DFT code, another code. The quickest 26 of 28 steps that were searched afresh in both codes had the same sort of outcome, though in one a search found only a part of the path. Their r²SCAN+rVV10 barriers and other energies differed by a mean 0.018 eV (under 2%), and by at most 0.05 eV but for two reaction energies (0.13 and 0.28 eV), whose searches probably found different products. The other 2 weren't compared.", "In a random 44 steps with a whole barrier, a harder search from another seed moved that by a mean 0.04 eV (3%), and lowered no highest saddle by over 0.05 eV, but in two it found only a barrier 0.3 or 0.5 eV (5 or 48%) higher. Of eight with a partial or stray path, it lowered one by 1.05 eV (75% of those barriers' mean). Of 11 with no barrier, it gave a saddle in one. ", "Energies are electronic ones, extrapolated to no smearing, with no zero-point, thermal or entropy terms and no spin–orbit coupling. They hold for this slab and coverage, and the slab's size wasn't varied for this case."], "doubts": ["In this step both of the molecule's halves form new bonds. A step in which one atom is taken and the rest escapes as a radical wasn't searched, and may be easier.", "This is the flat monohydride, whereas a wafer that was last cleaned in HF is rougher and richer in H."], "reacting_bonds": {"mechanism_searched": "The reacting Sn atom gains F, and the Si atom from which it parts gains F.", "where_the_product's_search_began": "directly", "bonds_to_form": ["Sn49–F81", "Si41–F82"], "bonds_to_break": ["F81–F82", "Sn49–Si41"]}, "outcome": "No path for this step was found, so the barrier is unknown. The search ended thus: “The search with the potential found no path.” The product is the lowest that a separate search with the potential found, relaxed by DFT.", "values": [{"quantity": "barrier", "definition": "No path was found.", "eV": null}, {"quantity": "reaction energy", "definition": "The energy of the surface after the step less that of the reactants apart. It's negative where the step releases energy.", "eV": {"r²SCAN+rVV10": -6.24, "HSE06-D3(BJ)": -5.89, "rev-vdW-DF2": -5.97, "RPBE": -5.38}, "agreement": "The slab's 3 methods with dispersion agree on the sign, and span 0.35 eV, or 6% of r²SCAN+rVV10's value. RPBE, without dispersion, has the same sign as r²SCAN+rVV10.", "zero_point_term_to_add_eV": {"r²SCAN+rVV10": 0.04}}], "states": {"about": "All of these are r²SCAN+rVV10's, unless a key names another method. An atom's number is its place in the cell, and a bonded neighbour is any atom within about 1.3 times the sum of the covalent radii, which at a saddle can be a mere contact. Energies count from the surface before the step, with any arriving gas far away. Stiff vibrations are the harmonic ones above 1300 cm⁻¹, of the atoms around the reacting bonds alone. A slab's gap and edges are those of the whole thin slab at its k-points, surface states and underside included, so they aren't the material's own. Those points omit Γ, so they can overstate even the slab's gap, and serve only to compare states. Where a molecule has no bound empty level, its LUMO is a state of its box. The dipole is the whole cell's, and is positive where its positive end is on top. Bader's charges are left out where their basins were doubtful, and on a slab with covalent bonds between like atoms, where their signs can mislead. Hirshfeld's are on another scale, and are usually several times smaller. ", "in_order": [{"state": "the surface before the step", "is": "a minimum", "lengths_Å": {"Sn49–Si41": 2.57}, "stiff_vibrations_per_cm": [1865, 2154, 2159], "bonded_neighbours_Å": {"Si41": "Si50 2.34, Si37 2.35, Si34 2.37, Sn49 2.57", "Sn49": "H73 1.72, Si48 2.57, Si41 2.57, Si52 2.63"}, "hirshfeld_charges_e": {"Si41": -0.03, "Sn49": 0.17}, "gap_eV": {"r²SCAN+rVV10": 1.66, "HSE06-D3(BJ)": 2.08}, "band_edges_from_the_vacuum_eV": {"r²SCAN+rVV10": {"highest_filled": -5.16, "lowest_empty": -3.5}, "HSE06-D3(BJ)": {"highest_filled": -5.39, "lowest_empty": -3.31}}, "dipole_e_Å": 0.05}, {"state": "the arriving gas", "is": "a molecule of F₂", "lengths_Å": {"F81–F82": 1.4}, "bonded_neighbours_Å": {"F81": "F82 1.40", "F82": "F81 1.40"}, "hirshfeld_charges_e": {"F81": 0.0, "F82": 0.0}, "homo_lumo_gap_eV": {"r²SCAN+rVV10": 4.66, "HSE06-D3(BJ)": 7.13}}, {"state": "the surface after the step", "is": "a minimum", "energy_eV": -6.24, "lengths_Å": {"Sn49–F81": 2.0, "Si41–F82": 1.65, "F81–F82": 2.51, "Sn49–Si41": 3.62}, "stiff_vibrations_per_cm": [1864, 2160, 2193], "bonded_neighbours_Å": {"Si41": "F82 1.65, Si34 2.33, Si50 2.34, Si37 2.38", "Sn49": "H73 1.72, F81 2.00, F82 2.59, Si52 2.58, Si48 2.68", "F81": "Sn49 2.00", "F82": "Si41 1.65, Sn49 2.59"}, "hirshfeld_charges_e": {"Si41": 0.16, "Sn49": 0.37, "F81": -0.28, "F82": -0.16}, "gap_eV": {"r²SCAN+rVV10": 1.84, "HSE06-D3(BJ)": 2.27}, "band_edges_from_the_vacuum_eV": {"r²SCAN+rVV10": {"highest_filled": -5.52, "lowest_empty": -3.68}, "HSE06-D3(BJ)": {"highest_filled": -5.77, "lowest_empty": -3.5}}, "dipole_e_Å": -0.12, "other_bonds_since_the_reactants": "Sn49–F82 formed"}]}, "structures": {"about": "Positions in Å of the reacting groups and the atoms that hold them, with the vacuum along +z. The minima and saddles are r²SCAN+rVV10's. The slab is periodic in its plane, so two bonded atoms may be printed a cell apart.", "the surface before the step": "Si34 2.72 8.17 12.47; Si37 5.43 5.43 12.26; Si41 4.20 6.80 13.72; Si48 1.35 3.96 13.72; Sn49 3.21 4.95 15.19; Si50 5.98 7.69 14.93; Si52 5.06 3.09 15.00; H73 2.76 5.39 16.78", "the surface after the step": "Si34 2.72 8.28 12.33; Si37 5.33 5.41 12.35; Si41 4.14 7.00 13.67; Si48 1.48 3.95 13.83; Sn49 3.26 4.21 15.81; Si50 5.95 7.70 14.97; Si52 5.24 2.75 15.03; H73 2.46 4.00 17.32; F81 4.51 5.66 16.37; F82 2.90 6.49 14.64"}, "run_times": ["r²SCAN+rVV10 relaxation in VASP, with the learned potential PET-MAD choosing the steps (80 atoms): 569 s on 16 vCPUs (AMD EPYC).", "r²SCAN+rVV10 single point in VASP, after a rough start in RPBE, 6 runs (80 to 82 atoms): 153 to 3,525 s each on 32 vCPUs (AMD EPYC).", "search for the step's paths with the learned potential PET-MAD and D3(BJ), 2 runs (82 atoms): 632 to 2,425 s each on 16 vCPUs (AMD EPYC, Intel Xeon).", "starts for a second search with the learned potential PET-MAD and D3(BJ), 2 runs (82 atoms): 180 to 342 s each on 8 vCPUs (AMD EPYC).", "searches for saddles and their ends with a learned potential, and not DFT, 2 runs (82 atoms): 97 to 147 s each on one shared H100.", "search for the lowest product with the learned potential PET-MAD and D3(BJ) (82 atoms): 237 s on 16 vCPUs (AMD EPYC).", "r²SCAN+rVV10 relaxation in VASP, with the learned potential PET-MAD choosing the steps, 3 runs (80 to 82 atoms): 348 to 722 s each on 32 vCPUs (AMD EPYC, Intel Xeon).", "r²SCAN+rVV10 relaxation of a molecule in VASP, with the learned potential PET-MAD choosing the steps (2 atoms): 123 s on 8 vCPUs (AMD EPYC).", "r²SCAN+rVV10 single point of a molecule in VASP, after a rough start in RPBE (2 atoms): 95 s on 8 vCPUs (AMD EPYC).", "rev-vdW-DF2 single point of a molecule in VASP, after a rough start in RPBE (2 atoms): 82 s on 8 vCPUs (AMD EPYC).", "RPBE single point of a molecule in VASP, after a rough start in RPBE (2 atoms): 48 s on 8 vCPUs (AMD EPYC).", "HSE06-D3(BJ) single point of a molecule in VASP, after a rough start in RPBE (2 atoms): 30 s on 8 vCPUs (AMD EPYC).", "rev-vdW-DF2 single point in VASP, after a rough start in RPBE, 3 runs (80 to 82 atoms): 264 to 363 s each on 16 vCPUs (AMD EPYC, Intel Xeon).", "RPBE single point in VASP, after a rough start in RPBE, 3 runs (80 to 82 atoms): 117 to 227 s each on 16 vCPUs (AMD EPYC, Intel Xeon).", "HSE06-D3(BJ) single point in VASP, after a rough start in RPBE, 3 runs (80 to 82 atoms): 453 to 1,158 s each on 32 vCPUs (AMD EPYC).", "r²SCAN+rVV10 force constants by finite differences in VASP, 4 runs (80 to 82 atoms): 2,034 to 4,364 s each on 32 vCPUs (AMD EPYC, Intel Xeon).", "r²SCAN+rVV10 force constants by finite differences in VASP (2 atoms): 323 s on 8 vCPUs (AMD EPYC).", "r²SCAN+rVV10 search for saddles and their ends in VASP, with the learned potential PET-MAD choosing the steps (82 atoms): 2,846 s on 32 vCPUs (AMD EPYC).", "search for open lines to the bond with the learned potential PET-MAD and D3(BJ) (82 atoms): 672 s on 16 vCPUs (AMD EPYC).", "r²SCAN+rVV10 search for a direct attack in VASP, with the learned potential PET-MAD choosing the steps (82 atoms): 3,558 s on 32 vCPUs (AMD EPYC).", "search for an intact product with the learned potential PET-MAD and D3(BJ) (82 atoms): 543 s on 16 vCPUs (AMD EPYC)."]}